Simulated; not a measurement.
{"formula": "LaScNi2", "space_group": "R-3m", "property": "plasma frequency and Fermi velocity", "method": {"name": "r²SCAN", "program": "The DFT code and BoltzTraP2 26.3.1", "known_error": "In our tests on 28 metals, its plasma frequencies missed the measured ones by 13% in the median and were mostly too high, most of all in the magnets Fe and FeSn, at 1.7 and 2.6 times the measured."}, "notes": ["BoltzTraP2 interpolated the bands from 280 irreducible k-points. The sums over the Fermi surface are at 300 K, without spin–orbit coupling. The plasma frequency is Drude's, unscreened. All electrons are taken to have one mean free path λ, which isn't calculated. Correlations that make electrons heavier are left out."], "values": {"plasma_frequency_eV": 3.9, "rms_fermi_velocity_1e5_m_per_s": 3.87, "resistivity_times_mean_free_path_1e-16_ohm_m2": 13.0, "lowest_plasma_frequency_eV": 3.37, "highest_plasma_frequency_eV": 4.14, "resistivity_times_mean_free_path_along_best_axis_1e-16_ohm_m2": 11.8, "resistivity_times_mean_free_path_along_worst_axis_1e-16_ohm_m2": 16.3}, "structure": {"cell": {"a": 4.418, "c": 14.252}, "sites": [["La", "3a", 0, 0, 0], ["Sc", "3b", 0, 0, 0.5], ["Ni", "6c", 0, 0, 0.2076]], "relaxed_in": "r²SCAN", "starting_structure": "a calculated one from the Alexandria database"}, "ground_state": {"method": "r²SCAN", "program": "dft", "energy_above_hull_meV_per_atom": 112, "magnetic_order": "none"}, "notes_on_the_results": {"notes": ["The plasma frequency is 4.14 eV in the ab plane and 3.37 along c, with a root mean square of 3.90. On their own k-mesh, these sums have 0.78 states per eV and atom at the Fermi level.", "The resistivity times λ is 11.8 × 10⁻¹⁶ Ω m² in the ab plane and 16.3 along c, with a harmonic mean of 13.0."]}, "run_times": {"this_property": ["r²SCAN single point with band energies, 3 runs (4 atoms, 675 k-points): from 6 s (bands at 111 k-points) to 11 s (bands at 320 k-points) on 4 vCPUs (AMD EPYC), summing to 26 s.", "BoltzTraP2, band interpolation and Boltzmann transport, 2 runs (4 atoms, 2 bands): 3 s (280 irreducible k-points) and 5 s (111 irreducible k-points) on 4 vCPUs.", "Together these used 2.3 vCPU-minutes."]}}